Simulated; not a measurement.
{"formula": "Al5C3N", "space_group": "P6_3/mmc", "property": "Seebeck coefficient against doping and temperature", "of": {"carriers": "electrons"}, "method": {"name": "Boltzmann equation at a constant relaxation time, on r²SCAN's bands with spin–orbit coupling", "program": "The DFT code and BoltzTraP2 26.3.1", "known_error": "In our only tests with gaps over 1 eV in r²SCAN, on three oxides and TiCoSb, whose gaps reach 2.2 eV, it fell short of all 14 measured coefficients, typically by a third. Our checks add no k-points between the lines that a note describes, so a value can occasionally be off by several times what they show, above all where many bands cross near an edge, as in a supercell."}, "notes": ["Each mass is that of one parabolic band with as many electrons and the same conductivity or Seebeck coefficient.", "The values without an axis are for grains of all orientations side by side.", "While one sign of carrier conducts, the coefficient depends on how the relaxation time changes with energy, and not on its length. The second set of values has scattering in proportion to the density of states, which in doped crystals missed measurements by more, nearly always falling short, and sometimes had the wrong sign.", "The highest power factor is sought among the dopings of 10¹⁷ to 10²¹ per cm³ that give the coefficient the carriers' own sign, and leave the Fermi level within 0.5 eV of the gap.", "Doping only moves the Fermi level in the static crystal's bands, which is crude at 10²¹ per cm³. Phonon drag and polarons are left out, and whether the crystal can be so doped or so heated isn't calculated.", "The remaining notes are on the crystal's structure and ground state.", "A measured crystal that otherwise matches it is reported with a distortion to a lower symmetry, which the calculated one lacks.", "The gap in r²SCAN is typically 20 to 30% too narrow, by our tests."], "values": {"net_doping_per_cm3": [1e+18, 1e+19, 1e+20, 1e+21], "seebeck_coefficient_microvolt_per_K": {"300 K": [-472, -277, -111, -28], "600 K": [-569, -372, -188, -54], "900 K": [-626, -428, -237, -77]}, "seebeck_coefficient_with_scattering_by_density_of_states_microvolt_per_K": {"300 K": [-422, -229, -71, -24], "600 K": [-511, -314, -133, -43], "900 K": [-568, -370, -183, -60]}, "seebeck_coefficient_by_axis_microvolt_per_K": {"a": {"300 K": [-474, -280, -114, -30], "600 K": [-575, -378, -194, -57], "900 K": [-633, -436, -244, -81]}, "c": {"300 K": [-461, -266, null, null], "600 K": [null, null, null, null], "900 K": [null, null, null, null]}}, "conductivity_over_relaxation_time_1e18_per_ohm_m_s": {"300 K": [0.077, 0.77, 7.4, 59], "600 K": [0.072, 0.72, 7.0, 58], "900 K": [0.068, 0.68, 6.6, 57]}, "conductivity_over_relaxation_time_by_axis_1e18_per_ohm_m_s": {"a": {"300 K": [0.093, 0.93, 9.1, 83], "600 K": [0.09, 0.9, 8.9, 82], "900 K": [0.088, 0.88, 8.7, 80]}, "c": {"300 K": [0.045, 0.45, null, null], "600 K": [null, null, null, null], "900 K": [null, null, null, null]}}, "undoped_seebeck_coefficient_microvolt_per_K": {"900 K": -716}, "undoped_seebeck_coefficient_with_scattering_by_density_of_states_microvolt_per_K": {"900 K": -1018}, "undoped_seebeck_coefficient_by_axis_microvolt_per_K": {"a": {"900 K": -699}, "c": {"900 K": null}}, "undoped_conductivity_over_relaxation_time_1e18_per_ohm_m_s": {"900 K": 0.00017}, "undoped_conductivity_over_relaxation_time_by_axis_1e18_per_ohm_m_s": {"a": {"900 K": 0.00022}, "c": {"900 K": null}}, "undoped_carriers_of_each_sign_per_cm3": {"900 K": 2000000000000000.0}, "fermi_level_above_the_conduction_band_bottom_eV": {"300 K": [-0.08, -0.01, 0.08, 0.35], "600 K": [-0.21, -0.09, 0.05, 0.34], "900 K": [-0.37, -0.19, 0.01, 0.34]}, "conductivity_mass_in_electron_masses": {"300 K": [0.37, 0.37, 0.38, 0.48], "600 K": [0.39, 0.39, 0.4, 0.49], "900 K": [0.41, 0.41, 0.42, 0.5]}, "seebeck_mass_in_electron_masses": {"300 K": [0.84, 0.85, 0.88, 0.93], "600 K": [0.9, 0.9, 0.93, 0.92], "900 K": [0.93, 0.93, 0.94, 0.89]}, "highest_power_factor_over_relaxation_time_1e10_W_per_m_K2_s": {"300 K": 9.2, "600 K": 27, "900 K": 46}, "doping_at_that_power_factor_per_cm3": {"300 K": 8e+19, "600 K": 3e+20, "900 K": 3e+20}, "seebeck_coefficient_at_that_power_factor_microvolt_per_K": {"300 K": -127, "600 K": -127, "900 K": -146}, "gap_of_these_bands_eV": 1.84}, "structure": {"cell": {"a": 3.328, "c": 20.805}, "sites": [["Al", "2c", "1/3", "2/3", 0.25], ["Al", "4e", 0, 0, 0.1541], ["Al", "4f", "1/3", "2/3", 0.0479], ["C", "2a", 0, 0, 0], ["C", "4f", "1/3", "2/3", 0.1401], ["N", "2b", 0, 0, 0.25]], "relaxed_in": "r²SCAN", "starting_structure": "a calculated one from the Alexandria database"}, "ground_state": {"method": "r²SCAN", "program": "dft", "energy_above_hull_meV_per_atom": 47, "magnetic_order": "none"}, "notes_on_the_results": {"notes": ["The bands have a gap of 1.84 eV, against a gap of 1.84 eV without spin–orbit coupling.", "The sums count the calculated bands' states within 1.2 eV of the band edges, with BoltzTraP2's limit on the Fermi function's argument (fd._FD_XMAX) set to 60. For the second set, our script finds the mean squared velocity at each energy in bins of 0.005 meV, on up to eight randomly shifted k-meshes.", "BoltzTraP2 interpolated the bands from 222 k-points that symmetry leaves distinct, and misses further points near the edges by about 3 meV. The crystal's lattice planes lie up to 20.8 Å apart, so each k-point near a band edge was put on a line of 16 across the zone, at right angles to those planes. As a check, the sums were repeated with lines of half as many, and with a Fourier series that is smoother from one line to the next, each time with other random shifts. That changes the given tables of Seebeck coefficients and conductivities by 5% or less, with a coefficient's size taken as at least 86 μV/K and at most 500. Any that it changes by over 5%, or doesn't give, is null, as is an axis's coefficient wherever its conductivity is. So is any mass or power factor that rests on one, or itself changes by over 10%, or whose best doping isn't settled.", "The undoped values hang on the gap, and the coefficient above all on the assumption that electrons and holes have the same relaxation time. At 900 K they hold only for a perfect crystal, since a real one's defects can outnumber so few carriers. At 300 and 600 K so few carriers cross the gap that they aren't given."]}, "run_times": {"this_property": ["r²SCAN+SOC single point with band energies, 3 runs (18 atoms, 98 k-points): from 10 s (bands at 32 k-points) to 19 s (bands at 57 k-points) on 16 vCPUs (Intel Xeon), summing to 42 s.", "r²SCAN+SOC single point with band energies (18 atoms, 98 k-points, bands at 150 k-points): 23 s on 16 vCPUs (Intel Xeon).", "BoltzTraP2, band interpolation and Boltzmann transport, 3 runs (18 atoms, 16 bands): from 32 s (126 irreducible k-points) to 56 s (222 irreducible k-points) on 4 vCPUs (AMD EPYC), summing to 2.2 min.", "Together these used 26 vCPU-minutes."]}}